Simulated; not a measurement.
{"formula": "Fe2Se3S", "space_group": "Pm", "property": "surface energy and band edges", "of": {"face": "(1 0 0)", "terminations": ["S, with Fe at 1.31 Å beneath it as cut", "Se, with Fe at 1.33 Å beneath it as cut"]}, "method": {"name": "r²SCAN on a slab, with HSE06 for the band edges that are marked so", "program": "dft", "known_error": "In our tests on ten faces, ionisation energies were on average 0.4 eV off in HSE06 and 0.8 in r²SCAN, and up to 1.1 and 1.7 too low (MgO), and seven faces' affinities 0.3 and 0.4 eV off on average, and up to 0.9 and 1.2; the surface energy is untested."}, "notes": ["The slab has no spin, so any moment that Fe would take up at the face is left out.", "The band edges given are the crystal's own.", "Broken Se–Se and Se–S bonds may be left dangling, and a face that rebonds can have a far lower energy and other band edges.", "The surface stress is rough: in our test on one face of a metal, it went from 0.8 to 1.9 N/m with the mesh and the thickness.", "The cut isn't flat, but goes round some atoms.", "The cut breaks 5.0 Fe–S (2.26 Å), 5.0 Fe–Se (2.35 Å), 5.0 Se–S (2.48 Å) and 5.0 Se–Se (2.47 Å) bonds per nm², for the two new faces together.", "The slab's two sides differ, so its energy and stress are their means, and any pair of numbers is in the order of the terminations.", "The slab is bare and stoichiometric. A learned potential (PET-OMat) chose its cut and starting positions, from which r²SCAN relaxed it, with its middle held. A reconstruction may have been missed."], "caution": "Some of these results are doubtful; see the notes after them.", "structure": {"cell": {"a": 4.704, "b": 3.534, "c": 5.674, "beta": 91.01}, "sites": [["Fe", "1a", 0, 0, 0], ["Fe", "1b", 0.4848, 0.5, 0.4875], ["Se", "1a", 0.2013, 0, 0.6242], ["Se", "1a", 0.7759, 0, 0.3632], ["Se", "1b", 0.6998, 0.5, 0.869], ["S", "1b", 0.2789, 0.5, 0.1254]], "relaxed_in": "r²SCAN", "starting_structure": "a calculated one from the Open Quantum Materials Database", "slab": {"atoms": 30, "thickness_A": 23.5, "surface_cell": {"a": 3.53, "b": 5.67, "gamma": 90.0}}}, "values": {"mean_surface_energy_J_per_m2": 1.42, "ionisation_energy_eV": [5.57, 5.47], "electron_affinity_eV": [4.74, 4.64], "ionisation_energy_hse06_eV": [5.86, 5.86], "electron_affinity_hse06_eV": [4.25, 4.25], "work_function_eV": [5.51, 5.41], "mean_tensile_surface_stress_averaged_over_directions_N_per_m": 1.6, "outer_atoms_move_out_from_slab_middle_A": [{"S": -0.18}, {"Se": 0.09}]}, "ground_state": {"method": "r²SCAN", "program": "dft", "energy_above_hull_meV_per_atom": 38, "magnetic_order": "none"}, "notes_on_the_results": {"notes": ["The slab has no gap, because its faces have states of their own or charge passes between them. Moments or a larger reconstruction could open a gap and lower the energy.", "The band edges in HSE06 rest on its gap for the crystal, of 1.61 eV. If this gap lies between the filled and the empty d levels of Fe, HSE06 may overstate it, since in pyrite it sets such levels over 1 eV farther apart than GW does (Zhang and Jiang, 2021, Front. Chem. 9, 747972).", "HSE06 was run on a mesh that is coarse for a slab with no gap, so its band edges are less sure.", "Another cut of this face gives 1.37 J/m², as the mean of its two sides.", "The remaining notes are on the crystal's structure and ground state.", "At its size, the gap in r²SCAN is typically 20 to 40% too narrow, by our tests, and can be under half the real one."]}, "run_times": {"this_property": ["The learned potential PET-OMat, first guess at the structure, which DFT may not use (6 atoms): 8 s on 4 vCPUs (AMD EPYC).", "The learned potential PET-OMat, screening and relaxations of candidate slabs, 4 runs (at most 128 atoms): from 37 s (1 face) to 3.4 min (13 faces) on 16 vCPUs (AMD EPYC), summing to 5.8 min.", "r²SCAN single point, 16 runs: from 16 s (24 atoms, 48 k-points, cell with vacuum) to 2.2 min (42 atoms, 25 k-points, cell with vacuum) on 16 vCPUs, summing to 12 min.", "r²SCAN single point, 10 runs: from 14 s (6 atoms, 288 k-points) to 47 s (18 atoms, 48 k-points, cell with vacuum) on 4 vCPUs, summing to 5.6 min.", "r²SCAN relaxation in a fixed cell, 12 runs (cell with vacuum): from 18 s (18 atoms, 35 k-points, 7 steps) to 62 s (30 atoms, 77 k-points, 5 steps) on 16 vCPUs (AMD EPYC), summing to 6.6 min.", "r²SCAN single point with band energies, 3 runs (cell with vacuum): from 35 s (24 atoms, 48 k-points, bands at 37 k-points) to 96 s (42 atoms, 25 k-points, bands at 38 k-points) on 16 vCPUs (AMD EPYC), summing to 2.8 min.", "r²SCAN single point with band energies, 2 runs (6 atoms, bands at 1 k-point): 11 s (160 k-points) and 16 s (192 k-points) on 4 vCPUs (Intel Xeon).", "HSE06 single point with band energies (6 atoms, 160 k-points, bands at 9 k-points): 20 s on 16 vCPUs (AMD EPYC).", "HSE06 single point, 5 runs (cell with vacuum): from 38 s (18 atoms, 20 k-points) to 2.2 min (18 atoms, 24 k-points) on 16 vCPUs (AMD EPYC), summing to 6.4 min.", "Together these used 9.4 vCPU-hours.", "These runs were for 5 cuts of its faces together."]}}